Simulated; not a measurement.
{"formula": "RbK(NH2)2", "space_group": "Pm", "property": "orbital make-up of the electronic states", "method": {"name": "r²SCAN+rVV10, with Löwdin's projections of the states", "program": "our DFT code", "known_error": "In our tests on 61 crystals, our DFT code and VASP agreed within 0.05 eV on a centre and 1 point on a share nine times in ten, but another choice of orbitals often changes a share by 10 to 60% of itself, and typically moves a centre by 0.1 eV, or by 0.3 for an early metal's d and 0.7 for a metal's p."}, "notes": ["Our DFT code projects the states on free atoms' orbitals, made orthogonal by Löwdin's method, and our own script averages over energy, so counts and shares are approximate.", "A shell's centre is the mean energy of the middle 80% of its filled states, over all its element's atoms, and its marks are the means around their 10% and 90% points. Its count includes its share of the bonds, so a formally empty shell has one too.", "What a shell has below the lowest energy that is counted, as in the 2s bands of N, O and F, is left out, so its count can be short.", "Energies are from the valence-band top, and states are counted down to −12 eV, or −17 for Rb 4p and K 3p. A shell may have gaps between its marks, so its centre is a mean and needn't be a level. Weight in a distant band can pull a mark far out, and the centre too.", "The shares of the highest filled and the lowest empty state are means over any states that are degenerate with them. Those within 0.3 eV can differ, since a flatter band nearby can outweigh that state.", "These states are calculated without spin–orbit coupling, which would split Rb 4p.", "The remaining notes are on the crystal's structure and ground state.", "The gap in r²SCAN+rVV10 is typically 20 to 30% too narrow, by our tests."], "caution": "Some of these results are doubtful; see the notes after them.", "values": {"filled_shells": {"Rb 4p": {"electrons_per_atom": 6.0, "centre_eV": -10.33, "lower_mark_eV": -10.5, "upper_mark_eV": -10.1}, "K 3p": {"electrons_per_atom": 6.0, "centre_eV": -13.36, "lower_mark_eV": -13.4, "upper_mark_eV": -13.3}, "N 2p": {"electrons_per_atom": 4.5, "centre_eV": -2.45, "lower_mark_eV": -6.1, "upper_mark_eV": -0.3}, "H 1s": {"electrons_per_atom": 0.4, "centre_eV": -5.71, "lower_mark_eV": -6.4, "upper_mark_eV": -3.0}}, "shares_within_0.3_eV_of_the_valence_band_top_percent": {"N 2p": 93, "the rest": 6}, "shares_within_0.3_eV_of_the_conduction_band_bottom_percent": {"H 1s": 7, "N 2p": 5, "the rest": 88}, "shares_of_the_highest_filled_state_percent": {"N 2p": 95, "the rest": 5}, "shares_of_the_lowest_empty_state_percent": {"H 1s": 7, "N 2p": 2, "the rest": 91}}, "structure": {"cell": {"a": 4.665, "b": 3.801, "c": 6.24, "beta": 96.82}, "sites": [["Rb", "1a", 0, 0, 0], ["K", "1b", 0.4323, 0.5, 0.6129], ["N", "1a", 0.9373, 0, 0.5371], ["N", "1b", 0.496, 0.5, 0.0741], ["H", "2c", 0.5328, 0.2924, 0.1785], ["H", "2c", 0.9028, 0.2075, 0.4323]], "relaxed_in": "r²SCAN+rVV10", "starting_structure": "a calculated one from the Open Quantum Materials Database"}, "ground_state": {"method": "r²SCAN+rVV10", "program": "our DFT code", "energy_above_hull_meV_per_atom": 6, "magnetic_order": "none"}, "notes_on_the_results": {"notes": ["The highest energy at which Rb 4p holds most of the states is −10.00 eV, and the next band begins 3.40 eV above that. The highest energy at which K 3p holds most of the states is −13.25 eV, and the next band begins 2.55 eV above that.", "The rest of the states lies in shells that aren't named, such as most elements' outer s, or in no orbital, as between the atoms. At the conduction-band bottom it is so large that the named shells are a poor description. Most metals' empty p shells aren't projected on, so their neighbours' counts and shares take in part of that weight."]}, "run_times": {"this_property": ["Our DFT code, r²SCAN+rVV10 single point with density of states (8 atoms, 168 k-points, 1,620-point k-mesh for the density of states): 20 s on 16 vCPUs (Intel Xeon)."]}}